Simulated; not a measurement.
{"formula": "La3AlO6", "space_group": "Cmc2_1", "property": "point defect", "of": {"defect": "O vacancy", "site": ["O", "8b", 0.159, 0.0107, 0.2715]}, "method": {"name": "HSE06 supercell at one k-point, with the atoms held where r²SCAN left them after a search in PBEsol, and corrected for its size", "program": "VASP 6.6.1, with our DFT code for the band gap and the permittivities, and pydefect 0.10.1 for the correction", "known_error": "Seven anion vacancies' levels were 0.5 eV from measured ones on average."}, "notes": ["Each charge's spin was chosen at a k-point that splits degenerate levels, and in PBEsol unless another came close there, so a higher one may be the true one.", "The remaining notes are on the crystal's structure and ground state.", "The gap in r²SCAN is typically 20 to 30% too narrow, by our tests."], "caution": "Some of these results are doubtful; see the notes after them.", "values": {"host_band_gap_eV": 5.8, "stable_charges": [2, 1, 0, -1, -2], "transition_levels": [{"charges": "+2/+1", "above_valence_band_eV": 3.53, "below_conduction_band_eV": 2.27}, {"charges": "+1/0", "above_valence_band_eV": 4.69, "below_conduction_band_eV": 1.11}, {"charges": "0/-1", "above_valence_band_eV": 5.46, "below_conduction_band_eV": 0.34}, {"charges": "-1/-2", "above_valence_band_eV": 5.53, "below_conduction_band_eV": 0.27}]}, "structure": {"cell": {"a": 9.367, "b": 11.782, "c": 5.637}, "sites": [["La", "4a", 0, 0.1062, 0], ["La", "8b", 0.1929, 0.3924, 0.0357], ["Al", "4a", 0, 0.307, 0.5763], ["O", "4a", 0, 0.2875, 0.2642], ["O", "4a", 0, 0.4487, 0.6876], ["O", "8b", 0.147, 0.2418, 0.726], ["O", "8b", 0.159, 0.0107, 0.2715]], "relaxed_in": "r²SCAN", "starting_structure": "a calculated one from the Materials Project"}, "ground_state": {"method": "r²SCAN", "program": "our DFT code", "energy_above_hull_meV_per_atom": 23, "magnetic_order": "none"}, "notes_on_the_results": {"notes": ["Charges from +2 to −2 were calculated, in a supercell of 80 atoms whose images lie 10.9 Å apart. There, at one mean-value k-point, away from Γ, VASP relaxed 13 defect structures with PBEsol, and then, with r²SCAN, the best at each charge that the defect held. A relaxation stops, often at its first step in the second functional, once it is predicted to gain under 4 meV more in the first or 8 meV in the second, and that gain is counted. One that runs out of steps may have up to 50 meV left. The size correction (after Kumagai and Oba) uses a static permittivity of 16.1 to 18.8 by axis. Of three sites it is on the one that is lowest at a charge of +2, by 0.47 and 0.71 eV in PBEsol. Its other charges were started only there, and on another site its levels may differ. Of the four sites that O has, only three were calculated.", "VASP then ran HSE06 on five of the defect's structures and on the perfect cell, with the atoms held. Those are the states that were stable in r²SCAN or might become so, and the hybrid hasn't tested any other charge. The valence-band top is the perfect cell's highest level, moved by r²SCAN's step from its k-point to the true top, and the gap of 5.8 eV is HSE06's by our DFT code.", "As the Fermi level rises through the gap, the defect's charge goes from +2 to +1, then 0, then −1, then −2. (+2/+1) lies 3.53 eV above the valence-band top and 2.27 eV below the conduction-band bottom. (+1/0) lies 4.69 eV above the valence-band top and 1.11 eV below the conduction-band bottom. (0/−1) lies 5.46 eV above the valence-band top and 0.34 eV below the conduction-band bottom. (−1/−2) lies 5.53 eV above the valence-band top and 0.27 eV below the conduction-band bottom.", "Counting from the valence-band top, the study from r²SCAN's energies, in the same gap, has (+2/+1) at 3.43 eV; (+1/0) at 4.64 eV; (0/−1) at 5.28 eV; (−1/−2) at 5.39 eV.", "At a charge of +2, its 4 nearest La (at first 2.33 to 2.41 Å away) move about 0.2 Å outwards, and its 2 nearest O (at first 2.83 Å away) move about 0.25 Å inwards. At a charge of +1, with one unpaired electron and 86% of the atoms' spin on four La, its 4 nearest La (at first 2.33 to 2.41 Å away) move about 0.1 Å outwards, and its 2 nearest O (at first 2.83 Å away) move about 0.1 Å inwards. At a charge of 0, its 4 nearest La (at first 2.33 to 2.41 Å away) move about 0.05 Å outwards, and its 2 nearest O (at first 2.83 Å away) move about 0.05 Å inwards. At a charge of −1, with one unpaired electron and 53% of the atoms' spin on two La, its 4 nearest La (at first 2.33 to 2.41 Å away) move by under 0.05 Å on average, and its 2 nearest O (at first 2.83 Å away) move by under 0.05 Å on average. At a charge of −2, with two unpaired electrons and 56% of the atoms' spin on two La, its 4 nearest La (at first 2.33 to 2.41 Å away) move about 0.05 Å inwards, and its 2 nearest O (at first 2.83 Å away) move by under 0.05 Å on average.", "Much of the conduction-band bottom lies on La, whose 4f levels r²SCAN misplaces, so the defect's levels are less sure than usual. That near the conduction-band bottom, and at so high a charge, (−1/−2) may not lie in the gap at all, given the error of the correction for the cell's size.", "The charge −1 is stable by only 0.04 eV, which is within this method's error, so it may not be stable at all. HSE06 often makes so wide a gap too narrow, by a few tenths of an eV or, in the widest, by over 2 eV, so levels may lie further from one edge or both than is given, and one just inside the true gap may be missed."]}, "run_times": {"this_property": ["Our DFT code, r²SCAN single point (20 atoms, 32 k-points): 15 s on 4 vCPUs (AMD EPYC).", "Our DFT code, HSE06 single point (20 atoms, 16 k-points): 80 s on 16 vCPUs (AMD EPYC).", "Our DFT code, r²SCAN single point with band energies (20 atoms, 54 k-points, bands at 4 k-points): 22 s on 4 vCPUs (AMD EPYC).", "Our DFT code, r²SCAN DFPT Γ-point phonons, permittivity and Born charges with their ground state (20 atoms, 32 k-points, further k-points of its own for the field's response): 48 s on 16 vCPUs (AMD EPYC).", "pydefect, finite-size charge corrections, 19 runs: 2 to 5 s each on 4 vCPUs, summing to 56 s.", "Its runs, timed or not, include those on the perfect crystal, and the semilocal search for the defect's structures."]}}